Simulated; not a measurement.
{"formula": "Mg2MnTiN4", "space_group": "P2/m", "property": "refractive index and optical absorption", "method": {"name": "r²SCAN by independent particles, moved to HSE06's gap, without excitons, local fields, phonons or spin–orbit coupling", "program": "dft", "known_error": "We have no test on magnets, and in our tests on 54 other crystals with direct gaps over 1.2 eV, it missed the refractive index measured below the gap by 3% on average."}, "notes": ["The onsets share the error of HSE06's gap. In our tests on 44 magnetic insulators of 3d metals, HSE06 missed the measured gap, mostly an edge of absorption, by 0.7 eV on average, and was usually too wide.", "The remaining notes are on the crystal's structure and ground state.", "r²SCAN can choose the wrong magnetic order, or give one to a crystal that really has none."], "caution": "Some of these results are doubtful; see the notes after them.", "structure": {"cell": {"a": 5.114, "b": 2.974, "c": 5.246, "beta": 109.13}, "sites": [["Mg", "1a", 0, 0, 0], ["Mg", "1e", 0.5, 0.5, 0], ["Mn", "1f", 0, 0.5, 0.5], ["Ti", "1g", 0.5, 0, 0.5], ["N", "2m", 0.2368, 0, 0.7261], ["N", "2n", 0.2538, 0.5, 0.2706]], "relaxed_in": "r²SCAN", "starting_structure": "a calculated one from the Alexandria database"}, "values": {"refractive_index_at_long_wavelengths": 3.07, "electronic_permittivity": 9.44, "refractive_index_at_589_nm": 3.59, "refractive_index_at_589_nm_by_polarisation": {"nearly perpendicular to the ab plane": 2.99, "along b": 3.85, "at 5° from a": 3.86}, "birefringence_at_long_wavelengths": 0.493, "birefringence_at_589_nm": 0.875, "abbe_number": null, "onset_of_direct_absorption_at_1_per_μm_eV": 2.29, "onset_above_band_gap_eV": 0.75, "onset_of_direct_absorption_at_10_per_μm_eV": 2.52, "direct_absorption_at_589_nm_per_μm": 0.32, "efficiency_of_an_ideal_solar_cell_0.5_μm_thick_by_direct_absorption_percent": 14.1}, "ground_state": {"method": "r²SCAN", "program": "dft", "energy_above_hull_meV_per_atom": 22, "magnetic_order": "antiferromagnetic"}, "notes_on_the_results": {"notes": ["Every transition is moved up by 0.84 eV, which makes the least direct gap 1.54 eV, as in HSE06. That is also its band gap.", "The transition across r²SCAN's least direct gap is weak: its Kane energy 2|p|²/m is 0.01 eV, as a mean over polarisations. The first transition at that point whose mean Kane energy is 1 eV or more lies 0.85 eV higher.", "Direct absorption that is under 1 per μm, but can still matter in a thick piece, begins at the least direct gap of 1.54 eV.", "Some polarisation reaches 1 per μm at 2.26 eV, and at 2.58 eV all of them do, a spread of 0.32 eV. The first polarisation lies along a and the last perpendicular to the ab plane, 89° apart.", "Up to 9 eV, the mean ε₂, smoothed, has peaks of 13 at 3.5 eV and 9.3 at 7.1 eV.", "Light of 589 nm lies above the direct gap, so the index there is the real part of a complex one, which we haven't tested and which can change fast with the wavelength. The mean index rises by 0.8059 from 656 to 486 nm, for an Abbe number of 3.2, which doesn't count, since the crystal absorbs at or near those wavelengths.", "Sunlight (AM1.5G) offers 27.7 mA/cm² above the band gap of 1.54 eV, of which a film 500 nm thick on a mirror, with no reflection at its front, absorbs 12.5. With only the radiative loss of a perfect absorber with that gap, a film's efficiency would be 14.1%. That is as uncertain as the absorption near the edge.", "The shift exceeds the gap that it corrects, so the strength of the absorption near the edge is uncertain. Where that absorption is strong, the index is uncertain too, even at long wavelengths. In a magnet one shift for all transitions is crude, and those within an ion's own shell, which colour many such crystals, are missing.", "The remaining notes are on the crystal's structure and ground state.", "Without a U, the gap in r²SCAN of a compound with moments on an open d shell can be several times too narrow."]}, "run_times": {"this_property": ["HSE06 single point with band energies (16 atoms, 48 k-points, bands at 2 k-points, spin-polarised): 33 s on 16 vCPUs (AMD EPYC).", "r²SCAN single point with independent-particle optics, 2 runs (16 atoms, 240 k-points, spin-polarised): 29 s (1 k-point for the optics, 40 empty bands) and 7.7 min (59 empty bands) on 16 vCPUs (AMD EPYC).", "Together these used 2.3 vCPU-hours."]}}